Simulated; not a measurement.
{"formula": "Ag4CdGe2S7", "space_group": "Cc", "property": "surface energy and band edges", "of": {"face": "(0 0 1)", "terminations": ["half a plane of Ag, with Ag at 0.48 Å and S at 0.66 Å beneath it as cut", "half a plane of Ag, with S at 0.43 Å and Ag at 0.79 Å beneath it as cut"]}, "method": {"name": "r²SCAN on a slab", "program": "dft"}, "notes": ["The cut leaves half of one plane on each side, and a face that ends in a whole plane can have very different values.", "The cut breaks 10.0 Ag–S (2.51 to 2.70 Å) and 1.7 Cd–S (2.57 Å) bonds per nm², for the two new faces together.", "The slab's two sides differ, so its energy and stress are their means, and any pair of numbers is in the order of the terminations.", "The slab is bare and stoichiometric. A learned potential (PET-OMat) chose its cut.", "The remaining notes are on the crystal's structure and ground state.", "r²SCAN puts Cu's and Ag's filled d levels too high, so such a compound's gap is typically 0.6 to 1.1 eV too narrow, and can close."], "caution": "Some of these results are doubtful; see the notes after them.", "structure": {"cell": {"a": 17.568, "b": 6.834, "c": 10.588, "beta": 93.36}, "sites": [["Ag", "4a", 0, 0.1178, 0], ["Ag", "4a", 0.0683, 0.2998, 0.3547], ["Ag", "4a", 0.2182, 0.3148, 0.0744], ["Ag", "4a", 0.2752, 0.1703, 0.4543], ["Cd", "4a", 0.4275, 0.1697, 0.1657], ["Ge", "4a", 0.138, 0.1799, 0.711], ["Ge", "4a", 0.349, 0.3279, 0.7849], ["S", "4a", 0.046, 0.3245, 0.8143], ["S", "4a", 0.1098, 0.1252, 0.1656], ["S", "4a", 0.1636, 0.3421, 0.5412], ["S", "4a", 0.2445, 0.1722, 0.8571], ["S", "4a", 0.3185, 0.3591, 0.2557], ["S", "4a", 0.3895, 0.1852, 0.6127], ["S", "4a", 0.4398, 0.2917, 0.9379]], "relaxed_in": "r²SCAN", "starting_structure": "a calculated one from the Materials Project", "slab": {"atoms": 112, "thickness_A": 21.1, "surface_cell": {"a": 9.43, "b": 13.5, "gamma": 109.3}}}, "values": {"mean_surface_energy_J_per_m2": null, "ionisation_energy_eV": null, "electron_affinity_eV": null}, "ground_state": {"method": "r²SCAN", "program": "dft", "energy_above_hull_meV_per_atom": 4, "magnetic_order": "none"}, "notes_on_the_results": {"notes": ["As cut, the slab has an electric field inside, from a polar cut or from charge that passes between its sides, and it wasn't relaxed. Another termination of this face needn't have one. Such a field tilts a slab's levels, and makes its energy depend on its thickness. So its figures are unreliable, and none is given as a value."], "on_the_method": {"known_error": "None applies, since it gives no value."}}, "run_times": {"this_property": ["The learned potential PET-OMat, first guess at the structure, which DFT may not use (28 atoms): 10 s on 4 vCPUs (AMD EPYC).", "The learned potential PET-OMat, screening and relaxations of candidate slabs, 7 runs: from 94 s (at most 128 atoms, 1 face) to 12 min (at most 128 atoms, 17 faces) on 16 vCPUs, summing to 29 min.", "r²SCAN single point, 37 runs: from 17 s (28 atoms, 36 k-points) to 15 min (168 atoms, 18 k-points, cell with vacuum) on 16 vCPUs (AMD EPYC), summing to 2.3 h.", "r²SCAN single point, 4 runs (28 atoms): from 32 s (18 k-points) to 46 s (24 k-points) on 4 vCPUs (AMD EPYC), summing to 2.8 min.", "r²SCAN relaxation in a fixed cell, 3 runs (cell with vacuum): from 2.0 min (84 atoms, 3 k-points, 9 steps) to 10 min (140 atoms, 12 k-points, 6 steps) on 16 vCPUs (AMD EPYC), summing to 23 min.", "r²SCAN single point with band energies, 2 runs: 20 s (28 atoms, 30 k-points, bands at 1 k-point) and 15 min (140 atoms, 24 k-points, bands at 11 k-points, cell with vacuum) on 16 vCPUs (AMD EPYC).", "r²SCAN single point with band energies (28 atoms, 15 k-points, bands at 1 k-point): 30 s on 4 vCPUs (AMD EPYC).", "HSE06 single point with band energies (28 atoms, 30 k-points, bands at 2 k-points): 93 s on 32 vCPUs (AMD EPYC).", "HSE06 single point (84 atoms, 6 k-points, cell with vacuum): 2.3 h on 32 vCPUs (Intel Xeon).", "Together these used 128 vCPU-hours.", "These runs were for 11 cuts of its faces together."]}}